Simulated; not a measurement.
{"step": "CH2N(CH2)NH2* → CH2NCH2* + NH2*", "face": "Cu(111)", "about": "Part of a network of reactions for the thermal atomic layer deposition of Cu on itself. The slab was cut from the crystal at rev-vdW-DF2's lattice (a = 3.608 Å), and is 6.2 Å thick, with its lowest 50% of atoms held. In rev-vdW-DF2's tests of this slab with Cl, CO and an adatom, a finer k-mesh than the energies' moved an energy of adsorption by up to 0.02 eV (1.4%), a wider cell (where the site was the same) by 0.03 eV (2.2%), and more held layers by 0.04 eV (3.0%), where the percentages are of those energies' mean size.", "method": "Plane-wave PAW DFT in our DFT code. rev-vdW-DF2 made the structures and vibrations, from starts that learned potentials proposed, and r²SCAN+rVV10, optB88-vdW and RPBE are single points on those structures. optB88-vdW is close kin to rev-vdW-DF2, so their agreement shows little, and RPBE has no dispersion, so it binds large fragments too weakly. A star marks what is adsorbed. Each fragment is alone in its cell on a clean face, where a film that grows is crowded and rough. Energies are electronic, with no zero-point energy unless they say so. The slab is Cu64, with its lowest 32 atoms held, in a cell of 0.90 nm² by 22.5 Å, with a dipole correction. Its k-mesh is 2×2 shifted for structures and 4×4 shifted for energies, which are extrapolated from a Gaussian smearing of 0.2 eV. Each energy had a search for lower electronic states. rev-vdW-DF2's also tested for a magnet, and the other methods have spin only where it found one. Wavenumbers are with the slab held still, so by the reduced mass the stretch of a bond to one of its atoms is too low, by up to about half where that atom is much the lighter. Reactants and products are each at their lowest found, and apart, from runs that aren't among those timed here. Atoms count as bonded within 1.22 times the sum of their covalent radii plus 0.1 Å, and hollows of different stacking aren't told apart.", "search": "The learned potential PET-MAD began 18 scans and 40 guesses with the bonds half made, and refined the lowest, which it also tried at 24 other places. Another learned potential climbed from 32 copies of the lowest tops. DFT tried 1 of the lowest paths, and a lower one may exist. Moves between sites and conformers are taken to be faster than the step. One calculator jumped between all these structures, which is the likely cause of any warning on its trajectory's energy.", "known_errors": ["Against 15 barriers of small molecules on Ru, Rh, Ir and NiAl, derived from measurements (three are those of functionals that match molecular beams, one of them RPBE), the mean absolute error was 0.41 eV (46% of the mean size) in rev-vdW-DF2, 0.50 (55%) in r²SCAN+rVV10, 0.35 (39%) in optB88-vdW and 0.16 (18%) in RPBE. On average rev-vdW-DF2 put the 7 from the gas 0.56 eV (77%) too low, the 5 splittings on the surface 0.29 eV (31%) too low and the 3 recombinations 0.28 eV (22%) too high. In rev-vdW-DF2, 29 differences between them of over 0.2 eV (0.87 on average) were 58% off, and 86% had the right sign. So rev-vdW-DF2 missed our pass mark (0.2 eV and 25%, with differences under 50% off and 85% right in sign). RPBE met it. Trends between faces are barely tested. No measured case had a halogen, a precursor or a large ligand, or was on Mo or a silicide.", "A random 162 steps were searched again on PET-MAD alone, about three times as hard and from another seed. In rev-vdW-DF2 its top was over 0.1 eV lower (about 14% of a typical barrier) in 24, and that much higher in 11. Only 10 of the lower ones were converged saddles that lead to the products, and those were at most 0.5 eV lower.", "As a test of the program alone, VASP made r²SCAN+rVV10 single points on the same structures for 1099 steps of smaller fragments without spin. Its barriers differed from our DFT code's by a mean 0.004 eV (0.6% of their mean size), and by at most 0.03."], "outcome": "The top is a saddle that was converged on DFT's forces, with a negative curvature along its mode. DFT relaxations from its two sides gave the structures before and after it. Those could stop at 0.05 eV/Å, so either may be a shelf and no true minimum.", "top_above_the_reactants_eV": {"rev-vdW-DF2": 0.83, "r²SCAN+rVV10": 0.9, "optB88-vdW": 0.77, "RPBE": 0.78, "range": "0.13 eV, 16% of their mean size (0.13 eV without RPBE)"}, "reaction_energy_eV": {"rev-vdW-DF2": -0.77, "r²SCAN+rVV10": -1.02, "optB88-vdW": -0.8, "RPBE": -0.72, "range": "0.30 eV, 36% of their mean size (0.25 eV without RPBE)", "signs": "agree"}, "rates": {"about": "By transition-state theory, at kT/h over the highest in free energy of the top and the two sides, with no tunnelling, diffusion or count of equivalent paths. Where two fragments meet, a constant is per site, and is to be multiplied by both coverages. The adsorbate's atoms vibrate harmonically on a rigid slab, with imaginary modes and those under 50 cm⁻¹ raised to that, which understates the entropy of what is loosely bound.", "°C": [200, 300, 400], "forward": {"rev-vdW-DF2_zero_point_change_to_the_top_eV": -0.18, "rev-vdW-DF2_prefactor_over_the_top_at_300_°C_per_s": "7.3e+13", "log10_rate_constant_per_s": {"rev-vdW-DF2": [6.8, 8.2, 9.1], "r²SCAN+rVV10": [6.0, 7.5, 8.6], "optB88-vdW": [7.5, 8.7, 9.6], "RPBE": [7.3, 8.6, 9.5], "range": [1.5, 1.2, 1.0], "range_without_RPBE": [1.5, 1.2, 1.0]}}, "backward": {"rev-vdW-DF2_zero_point_change_to_the_top_eV": -0.06, "rev-vdW-DF2_prefactor_over_the_top_at_300_°C_per_s": "2.0e+13", "log10_rate_constant_per_s": {"rev-vdW-DF2": [-3.2, -0.3, 1.8], "r²SCAN+rVV10": [-6.6, -3.1, -0.6], "optB88-vdW": [-2.8, 0.1, 2.1], "RPBE": [-2.1, 0.6, 2.6], "range": [4.5, 3.7, 3.2], "range_without_RPBE": [3.8, 3.2, 2.7]}}}, "in_rev-vdW-DF2": {"apart": {"CH2N(CH2)NH2*": "C to 1 Cu (×2); N to 1 Cu", "CH2NCH2*": "C to 1 Cu (×2); N to 1 Cu", "NH2*": "N to 2 Cu"}, "along_the_path": {"before": {"eV_against_the_top_on_the_structures_mesh": -0.87, "parting_N4–N8_Å": 1.43, "bonded": "C to 1 Cu (×2); N to 1 Cu"}, "top": {"eV_against_the_top_on_the_structures_mesh": 0.0, "parting_N4–N8_Å": 2.07, "bonded": "C to 1 Cu (×2); N to 1 Cu"}, "after": {"eV_against_the_top_on_the_structures_mesh": -1.28, "parting_N4–N8_Å": 3.14, "bonded": "C to 1 Cu (×2); N to 1 Cu; N to 2 Cu"}}, "at_the_top": {"bonds_to_the_slab_Å": {"C1–Cu(s)": [2.14], "C5–Cu(s)": [2.14], "N8–Cu(s)": [1.9]}, "own_bonds_Å": {"C1–N4": 1.36, "N4–C5": 1.36}, "bader_charge_e": -0.38, "bader_charges_e": {"C1": 0.28, "N4": -0.93, "C5": 0.28, "N8": -0.85}, "work_function_eV": {"clean": 5.02, "with_it": 4.3}, "d_band_centre_of_the_bonded_atoms_when_clean_eV": -2.44, "largest_move_of_a_slab_atom_Å": 0.17, "wavenumbers_cm-1": "317i 65 84 88 173 229 248 378 396 429 484 522 656 697 746 759 838 1017 1056 1175 1301 1395 1418 1487 2887 2897 3044 3046 3319 3425", "structure_Å": "C1 0.00 0.00 2.25; H2 -0.96 0.55 2.30; H3 0.84 0.54 2.71; N4 -0.10 -1.32 2.60; C5 -1.19 -2.06 2.25; H6 -2.14 -1.49 2.29; H7 -1.25 -3.05 2.72; N8 1.60 -2.30 1.96; H9 2.28 -1.74 2.49; H10 1.45 -3.17 2.49; Cu(s) 0.34 0.01 0.14; Cu(s) -1.03 -2.36 0.14; Cu(s) 1.66 -2.34 0.06"}}, "run_times": ["a search for a fragment's poses with the learned potential PET-MAD (74 atoms): 316 s on 16 vCPUs (AMD EPYC).", "a search for a step's saddles with the learned potential PET-MAD (74 atoms): 1,568 s on 16 vCPUs (Intel Xeon).", "rev-vdW-DF2 search for a saddle and its ends in our DFT code, with the learned potential PET-MAD choosing the steps (74 atoms): 1,692 s on 16 vCPUs (Intel Xeon).", "rev-vdW-DF2 relaxation of a slab in our DFT code (64 atoms): 33 s on 16 vCPUs (AMD EPYC).", "rev-vdW-DF2 single point on a slab in our DFT code, with a search for lower electronic states, 3 runs (64 to 74 atoms): 61 to 339 s each on 16 vCPUs (AMD EPYC, Intel Xeon).", "r²SCAN+rVV10 single point on a slab in our DFT code, with a search for lower electronic states, 2 runs (64 to 74 atoms): 156 to 195 s each on 16 vCPUs (AMD EPYC).", "optB88-vdW single point on a slab in our DFT code, with a search for lower electronic states, 2 runs (64 to 74 atoms): 51 to 152 s each on 16 vCPUs (AMD EPYC).", "RPBE single point on a slab in our DFT code, with a search for lower electronic states, 2 runs (64 to 74 atoms): 42 to 107 s each on 16 vCPUs (AMD EPYC, Intel Xeon).", "searches for saddles and their ends with a learned potential, and not DFT (74 atoms): 24 s on one shared H100.", "rev-vdW-DF2 force constants of an adsorbate by finite differences in our DFT code, 2 runs (74 atoms): 396 to 714 s each on 16 vCPUs (AMD EPYC, Intel Xeon)."]}